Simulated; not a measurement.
{"material": "amorphous Lu₀.₆Si₀.₄O₁.₇ on 4H-SiC", "family": "amorphous insulators on GaN and silicon carbide", "design": {"channel": "4H-SiC", "host": "Lu", "guest": "Si", "share": 0.4, "nitrogen": 0}, "what": "one periodic stack of amorphous Lu₀.₆Si₀.₄O₁.₇ and 4H-SiC(0001), with two interfaces", "formula": "Lu22C120H24O75Si135", "method": "Quenched from the melt with the learned potential PET-MAD, and partly relaxed in r²SCAN with the channel's inner planes held. The barriers use this stack's line-up, HSE06 edges for the channel, and dielectric-dependent PBE0 edges for the vibrating glass. The channel is two mirrored halves, whose backs are capped with hydrogen and face each other across a gap.", "check_against_measurements": {"summary": "Barriers for holes were compared with 18 photoemission values from three groups, mostly of simple oxides on GaN. A change of insulator within one group's values was 0.63 eV off, against 1.03 eV for predicting no change, but among the metal oxides alone it was hardly better than predicting no change. Barriers for electrons failed the same check (1.6 eV off, no better than no change), and oxynitrides, the interface's own dipole and the other properties are unchecked.", "properties": {"barrier for holes": {"bar": "missed, with an error in a change of 0.63 eV, where 0.5 was allowed and predicting no change gives 1.03", "least_change_taken_as_resolved": "0.65 eV"}}, "failed": {"barrier for electrons": "an error in a change of 1.63 eV, against a bar of 0.50 and 1.60 for predicting no change"}}, "known_limit": "Against 12 measured cases on GaN and SiC, ten of this method's conduction edges were within about 0.8 eV, as often high as low. MgO's was about 3 eV too low, and that of an oxide of Al and Ti 1.5 eV too high. So a change in the barrier for electrons between insulators was no better than predicting none.", "caveats": ["By our own rule, a cell is partly crystallised if its cations' strongest Bragg peak is over half a perfect crystal's. Glassy ones have 0.15 to 0.4 of it, and some lie between.", "The hybrid's gaps of these glasses can miss those of real films by about 2 eV either way. Silica's is 9.9 eV against a measured 8.9 (Afanas'ev and Stesmans, 2000), and MgO's barriers on GaN are 2.3 eV for holes and 0.1 for electrons, against a measured 1.2 and 2.8 (Supardan and colleagues, 2019)."], "quench_ps": 14.1, "partly_crystallised": false, "strongest_bragg_peak_of_the_cations": 0.236, "barriers_ev": {"electrons": 1.233, "holes": 2.428}, "r2scan_gap_at_one_k_point_ev": 1.999, "largest_force_left_ev_angstrom": 0.067, "structure_from_learned_potential": {"lattice_angstrom": [[9.228, 5.328, 0.0], [-9.228, 5.328, 0.0], [0.0, 0.0, 46.161]], "sites_fractional": [["Si", 0.9943, 0.5005, 0.5944], ["Si", 0.1713, 0.8407, 0.5941], ["Si", 0.0007, 0.0024, 0.5861], ["Si", 0.164, 0.3386, 0.5945], ["Si", 0.3354, 0.6759, 0.5924], ["Si", 0.3374, 0.1722, 0.5962], ["Si", 0.4984, 0.5023, 0.5958], ["Si", 0.6619, 0.8356, 0.5937], ["Si", 0.5036, 0.0032, 0.5931], ["Si", 0.6638, 0.3376, 0.5945], ["Si", 0.8325, 0.6678, 0.5932], ["Si", 0.8339, 0.1705, 0.594], ["C", 0.1646, 0.6689, 0.5808], ["C", 0.3366, 0.0057, 0.5807], ["C", 0.1679, 0.1708, 0.5812], ["C", 0.3336, 0.5048, 0.581], ["C", 0.5011, 0.8372, 0.5784], ["C", 0.4988, 0.3381, 0.5805], ["C", 0.6651, 0.6695, 0.5811], ["C", 0.8317, 0.0009, 0.5806], ["C", 0.6677, 0.1713, 0.5802], ["C", 0.8312, 0.5021, 0.5796], ["C", 0.0011, 0.8353, 0.5797], ["C", 0.9988, 0.3363, 0.5801], ["Si", 0.1662, 0.6667, 0.5394], ["Si", 0.3345, 0.0015, 0.5396], ["Si", 0.1679, 0.1681, 0.5389], ["Si", 0.3336, 0.501, 0.5396], ["Si", 0.4999, 0.8336, 0.5384], ["Si", 0.5, 0.3343, 0.5397], ["Si", 0.6654, 0.6661, 0.5396], ["Si", 0.8323, 0.9999, 0.5385], ["Si", 0.6667, 0.1681, 0.5394], ["Si", 0.8325, 0.4996, 0.5391], ["Si", 0.0003, 0.833, 0.5383], ["Si", 0.9997, 0.3345, 0.5393], ["C", 0.1667, 0.5, 0.5256], ["C", 0.3333, 0.8333, 0.5256], ["C", 0.1667, 1.0, 0.5256], ["C", 0.3333, 0.3333, 0.5256], ["C", 0.5, 0.6667, 0.5256], ["C", 0.5, 0.1667, 0.5256], ["C", 0.6667, 0.5, 0.5256], ["C", 0.8333, 0.8333, 0.5256], ["C", 0.6667, 1.0, 0.5256], ["C", 0.8333, 0.3333, 0.5256], ["C", 0.0, 0.6667, 0.5256], ["C", 0.0, 0.1667, 0.5256], ["Si", 0.1667, 0.5, 0.4846], ["Si", 0.3333, 0.8333, 0.4846], ["Si", 0.1667, 1.0, 0.4846], ["Si", 0.3333, 0.3333, 0.4846], ["Si", 0.5, 0.6667, 0.4846], ["Si", 0.5, 0.1667, 0.4846], ["Si", 0.6667, 0.5, 0.4846], ["Si", 0.8333, 0.8333, 0.4846], ["Si", 0.6667, 1.0, 0.4846], ["Si", 0.8333, 0.3333, 0.4846], ["Si", 0.0, 0.6667, 0.4846], ["Si", 0.0, 0.1667, 0.4846], ["C", 0.1667, 0.6667, 0.4709], ["C", 0.3333, 0.0, 0.4709], ["C", 0.1667, 0.1667, 0.4709], ["C", 0.3333, 0.5, 0.4709], ["C", 0.5, 0.8333, 0.4709], ["C", 0.5, 0.3333, 0.4709], ["C", 0.6667, 0.6667, 0.4709], ["C", 0.8333, 0.0, 0.4709], ["C", 0.6667, 0.1667, 0.4709], ["C", 0.8333, 0.5, 0.4709], ["C", 0.0, 0.8333, 0.4709], ["C", 0.0, 0.3333, 0.4709], ["Si", 0.1667, 0.6667, 0.43], ["Si", 0.3333, 0.0, 0.43], ["Si", 0.1667, 0.1667, 0.43], ["Si", 0.3333, 0.5, 0.43], ["Si", 0.5, 0.8333, 0.43], ["Si", 0.5, 0.3333, 0.43], ["Si", 0.6667, 0.6667, 0.43], ["Si", 0.8333, 0.0, 0.43], ["Si", 0.6667, 0.1667, 0.43], ["Si", 0.8333, 0.5, 0.43], ["Si", 0.0, 0.8333, 0.43], ["Si", 0.0, 0.3333, 0.43], ["C", 1.0, 0.5, 0.4165], ["C", 0.1667, 0.8333, 0.4165], ["C", 0.0, 0.0, 0.4165], ["C", 0.1667, 0.3333, 0.4165], ["C", 0.3333, 0.6667, 0.4165], ["C", 0.3333, 0.1667, 0.4165], ["C", 0.5, 0.5, 0.4165], ["C", 0.6667, 0.8333, 0.4165], ["C", 0.5, 1.0, 0.4165], ["C", 0.6667, 0.3333, 0.4165], ["C", 0.8333, 0.6667, 0.4165], ["C", 0.8333, 0.1667, 0.4165], ["Si", 1.0, 0.5, 0.3755], ["Si", 0.1667, 0.8333, 0.3755], ["Si", 0.0, 0.0, 0.3755], ["Si", 0.1667, 0.3333, 0.3755], ["Si", 0.3333, 0.6667, 0.3755], ["Si", 0.3333, 0.1667, 0.3755], ["Si", 0.5, 0.5, 0.3755], ["Si", 0.6667, 0.8333, 0.3755], ["Si", 0.5, 1.0, 0.3755], ["Si", 0.6667, 0.3333, 0.3755], ["Si", 0.8333, 0.6667, 0.3755], ["Si", 0.8333, 0.1667, 0.3755], ["C", 0.1667, 0.6667, 0.3618], ["C", 0.3333, 0.0, 0.3618], ["C", 0.1667, 0.1667, 0.3618], ["C", 0.3333, 0.5, 0.3618], ["C", 0.5, 0.8333, 0.3618], ["C", 0.5, 0.3333, 0.3618], ["C", 0.6667, 0.6667, 0.3618], ["C", 0.8333, 0.0, 0.3618], ["C", 0.6667, 0.1667, 0.3618], ["C", 0.8333, 0.5, 0.3618], ["C", 0.0, 0.8333, 0.3618], ["C", 0.0, 0.3333, 0.3618], ["H", 0.1667, 0.6667, 0.3386], ["H", 0.3333, 0.0, 0.3386], ["H", 0.1667, 0.1667, 0.3386], ["H", 0.3333, 0.5, 0.3386], ["H", 0.5, 0.8333, 0.3386], ["H", 0.5, 0.3333, 0.3386], ["H", 0.6667, 0.6667, 0.3386], ["H", 0.8333, 0.0, 0.3386], ["H", 0.6667, 0.1667, 0.3386], ["H", 0.8333, 0.5, 0.3386], ["H", 0.0, 0.8333, 0.3386], ["H", 0.0, 0.3333, 0.3386], ["Si", 0.9959, 0.4995, 0.9989], ["Si", 0.1685, 0.8344, 0.0018], ["Si", 0.9986, 0.9996, 0.0031], ["Si", 0.161, 0.3333, 0.9984], ["Si", 0.3306, 0.6624, 0.9987], ["Si", 0.3294, 0.1662, 0.0002], ["Si", 0.4973, 0.4977, 0.9993], ["Si", 0.6654, 0.835, 0.9992], ["Si", 0.4973, 0.9991, 0.9988], ["Si", 0.6646, 0.3343, 0.9993], ["Si", 0.8329, 0.6681, 0.0028], ["Si", 0.8286, 0.1684, 0.9996], ["C", 0.1645, 0.665, 0.0129], ["C", 0.3324, 0.0006, 0.014], ["C", 0.164, 0.1682, 0.0135], ["C", 0.3299, 0.4967, 0.0131], ["C", 0.4971, 0.8321, 0.0127], ["C", 0.4983, 0.3323, 0.0134], ["C", 0.6651, 0.667, 0.0135], ["C", 0.8319, 0.0015, 0.0135], ["C", 0.663, 0.1672, 0.0132], ["C", 0.8307, 0.4994, 0.0134], ["C", 0.0004, 0.8338, 0.0153], ["C", 0.9968, 0.3346, 0.0133], ["Si", 0.1666, 0.666, 0.0542], ["Si", 0.3337, 0.0002, 0.0546], ["Si", 0.1665, 0.1677, 0.0546], ["Si", 0.3325, 0.4993, 0.054], ["Si", 0.4993, 0.833, 0.0539], ["Si", 0.4999, 0.3331, 0.0543], ["Si", 0.6658, 0.6666, 0.0545], ["Si", 0.8327, 0.0004, 0.0546], ["Si", 0.6658, 0.1668, 0.0542], ["Si", 0.8326, 0.4991, 0.0546], ["Si", 0.0002, 0.8335, 0.0557], ["Si", 0.9997, 0.3339, 0.0541], ["C", 0.1667, 0.5, 0.0681], ["C", 0.3333, 0.8333, 0.0681], ["C", 0.1667, 1.0, 0.0681], ["C", 0.3333, 0.3333, 0.0681], ["C", 0.5, 0.6667, 0.0681], ["C", 0.5, 0.1667, 0.0681], ["C", 0.6667, 0.5, 0.0681], ["C", 0.8333, 0.8333, 0.0681], ["C", 0.6667, 1.0, 0.0681], ["C", 0.8333, 0.3333, 0.0681], ["C", 0.0, 0.6667, 0.0681], ["C", 0.0, 0.1667, 0.0681], ["Si", 0.1667, 0.5, 0.1091], ["Si", 0.3333, 0.8333, 0.1091], ["Si", 0.1667, 1.0, 0.1091], ["Si", 0.3333, 0.3333, 0.1091], ["Si", 0.5, 0.6667, 0.1091], ["Si", 0.5, 0.1667, 0.1091], ["Si", 0.6667, 0.5, 0.1091], ["Si", 0.8333, 0.8333, 0.1091], ["Si", 0.6667, 1.0, 0.1091], ["Si", 0.8333, 0.3333, 0.1091], ["Si", 0.0, 0.6667, 0.1091], ["Si", 0.0, 0.1667, 0.1091], ["C", 0.1667, 0.6667, 0.1228], ["C", 0.3333, 0.0, 0.1228], ["C", 0.1667, 0.1667, 0.1228], ["C", 0.3333, 0.5, 0.1228], ["C", 0.5, 0.8333, 0.1228], ["C", 0.5, 0.3333, 0.1228], ["C", 0.6667, 0.6667, 0.1228], ["C", 0.8333, 0.0, 0.1228], ["C", 0.6667, 0.1667, 0.1228], ["C", 0.8333, 0.5, 0.1228], ["C", 0.0, 0.8333, 0.1228], ["C", 0.0, 0.3333, 0.1228], ["Si", 0.1667, 0.6667, 0.1636], ["Si", 0.3333, 0.0, 0.1636], ["Si", 0.1667, 0.1667, 0.1636], ["Si", 0.3333, 0.5, 0.1636], ["Si", 0.5, 0.8333, 0.1636], ["Si", 0.5, 0.3333, 0.1636], ["Si", 0.6667, 0.6667, 0.1636], ["Si", 0.8333, 0.0, 0.1636], ["Si", 0.6667, 0.1667, 0.1636], ["Si", 0.8333, 0.5, 0.1636], ["Si", 0.0, 0.8333, 0.1636], ["Si", 0.0, 0.3333, 0.1636], ["C", 1.0, 0.5, 0.1772], ["C", 0.1667, 0.8333, 0.1772], ["C", 0.0, 0.0, 0.1772], ["C", 0.1667, 0.3333, 0.1772], ["C", 0.3333, 0.6667, 0.1772], ["C", 0.3333, 0.1667, 0.1772], ["C", 0.5, 0.5, 0.1772], ["C", 0.6667, 0.8333, 0.1772], ["C", 0.5, 1.0, 0.1772], ["C", 0.6667, 0.3333, 0.1772], ["C", 0.8333, 0.6667, 0.1772], ["C", 0.8333, 0.1667, 0.1772], ["Si", 1.0, 0.5, 0.2182], ["Si", 0.1667, 0.8333, 0.2182], ["Si", 0.0, 0.0, 0.2182], ["Si", 0.1667, 0.3333, 0.2182], ["Si", 0.3333, 0.6667, 0.2182], ["Si", 0.3333, 0.1667, 0.2182], ["Si", 0.5, 0.5, 0.2182], ["Si", 0.6667, 0.8333, 0.2182], ["Si", 0.5, 1.0, 0.2182], ["Si", 0.6667, 0.3333, 0.2182], ["Si", 0.8333, 0.6667, 0.2182], ["Si", 0.8333, 0.1667, 0.2182], ["C", 0.1667, 0.6667, 0.2318], ["C", 0.3333, 0.0, 0.2318], ["C", 0.1667, 0.1667, 0.2318], ["C", 0.3333, 0.5, 0.2318], ["C", 0.5, 0.8333, 0.2318], ["C", 0.5, 0.3333, 0.2318], ["C", 0.6667, 0.6667, 0.2318], ["C", 0.8333, 0.0, 0.2318], ["C", 0.6667, 0.1667, 0.2318], ["C", 0.8333, 0.5, 0.2318], ["C", 0.0, 0.8333, 0.2318], ["C", 0.0, 0.3333, 0.2318], ["H", 0.1667, 0.6667, 0.255], ["H", 0.3333, 0.0, 0.255], ["H", 0.1667, 0.1667, 0.255], ["H", 0.3333, 0.5, 0.255], ["H", 0.5, 0.8333, 0.255], ["H", 0.5, 0.3333, 0.255], ["H", 0.6667, 0.6667, 0.255], ["H", 0.8333, 0.0, 0.255], ["H", 0.6667, 0.1667, 0.255], ["H", 0.8333, 0.5, 0.255], ["H", 0.0, 0.8333, 0.255], ["H", 0.0, 0.3333, 0.255], ["O", 0.8343, 0.1642, 0.6286], ["O", 0.9044, 0.7486, 0.6821], ["O", 0.1019, 0.8562, 0.7374], ["O", 0.3549, 0.7047, 0.6286], ["O", 0.0324, 0.284, 0.9057], ["O", 0.2212, 0.2052, 0.8654], ["Si", 0.4967, 0.8442, 0.6476], ["Lu", 0.828, 0.5193, 0.9326], ["O", 0.4421, 0.9096, 0.6772], ["O", 0.2846, 0.3157, 0.7458], ["O", 0.1435, 0.5687, 0.6771], ["O", 0.001, 0.9795, 0.966], ["Lu", 0.1371, 0.4976, 0.9307], ["O", 0.2351, 0.4514, 0.8008], ["O", 0.3232, 0.6452, 0.9636], ["O", 0.0154, 0.5963, 0.7224], ["O", 0.3403, 0.6415, 0.9081], ["Lu", 0.9602, 0.1359, 0.9397], ["O", 0.3686, 0.1513, 0.7685], ["Si", 0.6825, 0.2133, 0.8246], ["O", 0.8959, 0.3259, 0.7714], ["O", 0.9522, 0.7108, 0.8247], ["O", 0.4507, 0.2326, 0.8967], ["Lu", 0.5195, 0.6655, 0.9388], ["O", 0.8758, 0.9704, 0.9016], ["Lu", 0.0054, 0.1473, 0.869], ["O", 0.4907, 0.009, 0.9638], ["Si", 0.827, 0.965, 0.7266], ["O", 0.6442, 0.8384, 0.6295], ["O", 0.1528, 0.8397, 0.9657], ["Lu", 0.9127, 0.5243, 0.7908], ["O", 0.0764, 0.5512, 0.8289], ["O", 0.7332, 0.997, 0.7027], ["O", 0.7312, 0.784, 0.7311], ["O", 0.6448, 0.3248, 0.7434], ["O", 0.588, 0.1633, 0.8553], ["O", 0.1672, 0.4585, 0.727], ["O", 0.5151, 0.7302, 0.8629], ["O", 0.7121, 0.7175, 0.8173], ["Si", 0.3777, 0.3162, 0.8766], ["Si", 0.5894, 0.2972, 0.8718], ["Lu", 0.9227, 0.159, 0.7907], ["O", 0.3004, 0.7572, 0.7334], ["O", 0.7878, 0.031, 0.7559], ["Si", 0.1446, 0.7379, 0.7422], ["O", 0.9928, 0.0417, 0.7189], ["Lu", 0.7498, 0.2014, 0.7337], ["O", 0.8229, 0.1669, 0.9646], ["O", 0.3459, 0.1042, 0.6967], ["O", 0.7285, 0.09, 0.8209], ["O", 0.5015, 0.5001, 0.9644], ["Lu", 0.6991, 0.6874, 0.6599], ["Si", 0.8653, 0.7897, 0.835], ["O", 0.1653, 0.3481, 0.6291], ["Si", 0.3838, 0.5948, 0.8784], ["Lu", 0.286, 0.275, 0.7917], ["O", 0.9915, 0.8215, 0.9199], ["Lu", 0.8036, 0.2962, 0.6555], ["O", 0.641, 0.5091, 0.6875], ["O", 0.3352, 0.4027, 0.6909], ["O", 0.3251, 0.165, 0.9651], ["O", 0.7295, 0.4083, 0.8898], ["O", 0.5098, 0.7583, 0.7899], ["Lu", 0.5176, 0.8235, 0.7149], ["O", 0.5227, 0.029, 0.7264], ["Lu", 0.0306, 0.6932, 0.6564], ["O", 0.5245, 0.4165, 0.7835], ["Si", 0.8471, 0.8058, 0.902], ["O", 0.5152, 0.9853, 0.628], ["Si", 0.0597, 0.4853, 0.7062], ["O", 0.5045, 0.3593, 0.8517], ["O", 0.8421, 0.6755, 0.6281], ["O", 0.9738, 0.4961, 0.6298], ["O", 0.2502, 0.4974, 0.8573], ["O", 0.7954, 0.3842, 0.8313], ["Lu", 0.4839, 0.1701, 0.9415], ["O", 0.9058, 0.3426, 0.6994], ["O", 0.0866, 0.1144, 0.7808], ["O", 0.4142, 0.4661, 0.8923], ["O", 0.9852, 0.5017, 0.9631], ["O", 0.5962, 0.212, 0.7961], ["Si", 0.3136, 0.4399, 0.7237], ["O", 0.4389, 0.5947, 0.738], ["Lu", 0.2986, 0.5129, 0.6563], ["Si", 0.5372, 0.2777, 0.7706], ["O", 0.8112, 0.6139, 0.7657], ["O", 0.5054, 0.7251, 0.6724], ["O", 0.0221, 0.278, 0.8331], ["O", 0.6673, 0.8369, 0.9643], ["O", 0.005, 0.5622, 0.9051], ["Lu", 0.9329, 0.5614, 0.8615], ["O", 0.8654, 0.6894, 0.9665], ["O", 0.4986, 0.5095, 0.6319], ["O", 0.6665, 0.3429, 0.9626], ["O", 0.1673, 0.8461, 0.6287], ["O", 0.8959, 0.9563, 0.8372], ["Lu", 0.634, 0.6441, 0.7737], ["O", 0.6604, 0.3402, 0.6298], ["O", 0.1386, 0.3229, 0.963], ["O", 0.607, 0.2014, 0.6808], ["O", 0.1267, 0.6697, 0.7745], ["Lu", 0.6256, 0.8552, 0.8274], ["Si", 0.1437, 0.4473, 0.8298], ["Lu", 0.8098, 0.6237, 0.7192], ["O", 0.8581, 0.7416, 0.8702], ["Lu", 0.1916, 0.0799, 0.7346], ["O", 0.3449, 0.1861, 0.6305], ["Si", 0.4703, 0.0593, 0.6955], ["Lu", 0.3069, 0.6324, 0.7714], ["O", 0.711, 0.6745, 0.9174], ["Si", 0.01, 0.8383, 0.9544], ["Lu", 0.4794, 0.3084, 0.6659]]}, "structure_after_r2scan": {"lattice_angstrom": [[9.228, 5.328, 0.0], [-9.228, 5.328, 0.0], [0.0, 0.0, 46.161]], "sites_fractional": [["Si", 0.9955, 0.498, 0.594], ["Si", 0.1726, 0.8393, 0.594], ["Si", 0.0018, 0.0012, 0.5864], ["Si", 0.1646, 0.3359, 0.5945], ["Si", 0.3364, 0.6727, 0.5926], ["Si", 0.3378, 0.1694, 0.5961], ["Si", 0.5009, 0.4998, 0.5957], ["Si", 0.6639, 0.8332, 0.5935], ["Si", 0.504, 0.9995, 0.5934], ["Si", 0.6651, 0.3343, 0.5946], ["Si", 0.8349, 0.6667, 0.5932], ["Si", 0.8349, 0.1675, 0.5937], ["C", 0.1659, 0.6672, 0.5809], ["C", 0.3378, 0.0037, 0.5806], ["C", 0.1689, 0.1691, 0.5809], ["C", 0.335, 0.5025, 0.5811], ["C", 0.5017, 0.8343, 0.5785], ["C", 0.5002, 0.3355, 0.5806], ["C", 0.6672, 0.6676, 0.5811], ["C", 0.8327, 0.9988, 0.5802], ["C", 0.668, 0.1682, 0.5803], ["C", 0.8321, 0.5001, 0.5797], ["C", 0.0025, 0.8345, 0.5796], ["C", 0.9996, 0.3342, 0.5799], ["Si", 0.1665, 0.6664, 0.5396], ["Si", 0.3349, 0.0011, 0.5397], ["Si", 0.1678, 0.1676, 0.5389], ["Si", 0.3338, 0.5006, 0.5397], ["Si", 0.5, 0.833, 0.5385], ["Si", 0.5003, 0.3337, 0.5398], ["Si", 0.6658, 0.6658, 0.5397], ["Si", 0.8325, 0.9995, 0.5384], ["Si", 0.6667, 0.1675, 0.5395], ["Si", 0.8324, 0.4992, 0.5393], ["Si", 0.0005, 0.833, 0.5384], ["Si", 0.9998, 0.3341, 0.5393], ["C", 0.1667, 0.5, 0.5256], ["C", 0.3333, 0.8333, 0.5256], ["C", 0.1667, 1.0, 0.5256], ["C", 0.3333, 0.3333, 0.5256], ["C", 0.5, 0.6667, 0.5256], ["C", 0.5, 0.1667, 0.5256], ["C", 0.6667, 0.5, 0.5256], ["C", 0.8333, 0.8333, 0.5256], ["C", 0.6667, 1.0, 0.5256], ["C", 0.8333, 0.3333, 0.5256], ["C", 0.0, 0.6667, 0.5256], ["C", 0.0, 0.1667, 0.5256], ["Si", 0.1667, 0.5, 0.4846], ["Si", 0.3333, 0.8333, 0.4846], ["Si", 0.1667, 1.0, 0.4846], ["Si", 0.3333, 0.3333, 0.4846], ["Si", 0.5, 0.6667, 0.4846], ["Si", 0.5, 0.1667, 0.4846], ["Si", 0.6667, 0.5, 0.4846], ["Si", 0.8333, 0.8333, 0.4846], ["Si", 0.6667, 1.0, 0.4846], ["Si", 0.8333, 0.3333, 0.4846], ["Si", 0.0, 0.6667, 0.4846], ["Si", 0.0, 0.1667, 0.4846], ["C", 0.1667, 0.6667, 0.4709], ["C", 0.3333, 0.0, 0.4709], ["C", 0.1667, 0.1667, 0.4709], ["C", 0.3333, 0.5, 0.4709], ["C", 0.5, 0.8333, 0.4709], ["C", 0.5, 0.3333, 0.4709], ["C", 0.6667, 0.6667, 0.4709], ["C", 0.8333, 0.0, 0.4709], ["C", 0.6667, 0.1667, 0.4709], ["C", 0.8333, 0.5, 0.4709], ["C", 0.0, 0.8333, 0.4709], ["C", 0.0, 0.3333, 0.4709], ["Si", 0.1667, 0.6667, 0.43], ["Si", 0.3333, 0.0, 0.43], ["Si", 0.1667, 0.1667, 0.43], ["Si", 0.3333, 0.5, 0.43], ["Si", 0.5, 0.8333, 0.43], ["Si", 0.5, 0.3333, 0.43], ["Si", 0.6667, 0.6667, 0.43], ["Si", 0.8333, 0.0, 0.43], ["Si", 0.6667, 0.1667, 0.43], ["Si", 0.8333, 0.5, 0.43], ["Si", 0.0, 0.8333, 0.43], ["Si", 0.0, 0.3333, 0.43], ["C", 1.0, 0.5, 0.4165], ["C", 0.1667, 0.8333, 0.4165], ["C", 0.0, 0.0, 0.4165], ["C", 0.1667, 0.3333, 0.4165], ["C", 0.3333, 0.6667, 0.4165], ["C", 0.3333, 0.1667, 0.4165], ["C", 0.5, 0.5, 0.4165], ["C", 0.6667, 0.8333, 0.4165], ["C", 0.5, 1.0, 0.4165], ["C", 0.6667, 0.3333, 0.4165], ["C", 0.8333, 0.6667, 0.4165], ["C", 0.8333, 0.1667, 0.4165], ["Si", 1.0, 0.5, 0.3755], ["Si", 0.1667, 0.8333, 0.3755], ["Si", 0.0, 0.0, 0.3755], ["Si", 0.1667, 0.3333, 0.3755], ["Si", 0.3333, 0.6667, 0.3755], ["Si", 0.3333, 0.1667, 0.3755], ["Si", 0.5, 0.5, 0.3755], ["Si", 0.6667, 0.8333, 0.3755], ["Si", 0.5, 1.0, 0.3755], ["Si", 0.6667, 0.3333, 0.3755], ["Si", 0.8333, 0.6667, 0.3755], ["Si", 0.8333, 0.1667, 0.3755], ["C", 0.1667, 0.6667, 0.3618], ["C", 0.3333, 0.0, 0.3618], ["C", 0.1667, 0.1667, 0.3618], ["C", 0.3333, 0.5, 0.3618], ["C", 0.5, 0.8333, 0.3618], ["C", 0.5, 0.3333, 0.3618], ["C", 0.6667, 0.6667, 0.3618], ["C", 0.8333, 0.0, 0.3618], ["C", 0.6667, 0.1667, 0.3618], ["C", 0.8333, 0.5, 0.3618], ["C", 0.0, 0.8333, 0.3618], ["C", 0.0, 0.3333, 0.3618], ["H", 0.1667, 0.6667, 0.3386], ["H", 0.3333, 0.0, 0.3386], ["H", 0.1667, 0.1667, 0.3386], ["H", 0.3333, 0.5, 0.3386], ["H", 0.5, 0.8333, 0.3386], ["H", 0.5, 0.3333, 0.3386], ["H", 0.6667, 0.6667, 0.3386], ["H", 0.8333, 0.0, 0.3386], ["H", 0.6667, 0.1667, 0.3386], ["H", 0.8333, 0.5, 0.3386], ["H", 0.0, 0.8333, 0.3386], ["H", 0.0, 0.3333, 0.3386], ["Si", 0.9972, 0.4983, 0.999], ["Si", 0.1699, 0.8334, 0.002], ["Si", 0.9993, 0.9974, 0.003], ["Si", 0.1607, 0.3299, 0.9984], ["Si", 0.3317, 0.6606, 0.9983], ["Si", 0.3305, 0.1649, 0.0003], ["Si", 0.4983, 0.4961, 0.9996], ["Si", 0.6664, 0.8332, 0.999], ["Si", 0.4978, 0.9961, 0.9994], ["Si", 0.6656, 0.3328, 0.9996], ["Si", 0.8336, 0.6662, 0.0028], ["Si", 0.829, 0.1669, 0.9995], ["C", 0.1662, 0.6642, 0.0127], ["C", 0.3333, 0.9994, 0.0142], ["C", 0.1646, 0.166, 0.0135], ["C", 0.3301, 0.4948, 0.0129], ["C", 0.4979, 0.8297, 0.0127], ["C", 0.4992, 0.3311, 0.0135], ["C", 0.6662, 0.6658, 0.0135], ["C", 0.8328, 0.0001, 0.0133], ["C", 0.6638, 0.1656, 0.0133], ["C", 0.8317, 0.4983, 0.0135], ["C", 0.0009, 0.8322, 0.0154], ["C", 0.9973, 0.333, 0.0132], ["Si", 0.167, 0.6658, 0.0541], ["Si", 0.3338, 1.0, 0.0547], ["Si", 0.1666, 0.1673, 0.0546], ["Si", 0.3323, 0.4988, 0.0539], ["Si", 0.4993, 0.8323, 0.0539], ["Si", 0.5, 0.3328, 0.0543], ["Si", 0.6661, 0.6664, 0.0544], ["Si", 0.8329, 0.0002, 0.0544], ["Si", 0.666, 0.1666, 0.0542], ["Si", 0.8327, 0.4989, 0.0546], ["Si", 0.0003, 0.8333, 0.0557], ["Si", 0.9997, 0.3336, 0.0541], ["C", 0.1667, 0.5, 0.0681], ["C", 0.3333, 0.8333, 0.0681], ["C", 0.1667, 1.0, 0.0681], ["C", 0.3333, 0.3333, 0.0681], ["C", 0.5, 0.6667, 0.0681], ["C", 0.5, 0.1667, 0.0681], ["C", 0.6667, 0.5, 0.0681], ["C", 0.8333, 0.8333, 0.0681], ["C", 0.6667, 1.0, 0.0681], ["C", 0.8333, 0.3333, 0.0681], ["C", 0.0, 0.6667, 0.0681], ["C", 0.0, 0.1667, 0.0681], ["Si", 0.1667, 0.5, 0.1091], ["Si", 0.3333, 0.8333, 0.1091], ["Si", 0.1667, 1.0, 0.1091], ["Si", 0.3333, 0.3333, 0.1091], ["Si", 0.5, 0.6667, 0.1091], ["Si", 0.5, 0.1667, 0.1091], ["Si", 0.6667, 0.5, 0.1091], ["Si", 0.8333, 0.8333, 0.1091], ["Si", 0.6667, 1.0, 0.1091], ["Si", 0.8333, 0.3333, 0.1091], ["Si", 0.0, 0.6667, 0.1091], ["Si", 0.0, 0.1667, 0.1091], ["C", 0.1667, 0.6667, 0.1228], ["C", 0.3333, 0.0, 0.1228], ["C", 0.1667, 0.1667, 0.1228], ["C", 0.3333, 0.5, 0.1228], ["C", 0.5, 0.8333, 0.1228], ["C", 0.5, 0.3333, 0.1228], ["C", 0.6667, 0.6667, 0.1228], ["C", 0.8333, 0.0, 0.1228], ["C", 0.6667, 0.1667, 0.1228], ["C", 0.8333, 0.5, 0.1228], ["C", 0.0, 0.8333, 0.1228], ["C", 0.0, 0.3333, 0.1228], ["Si", 0.1667, 0.6667, 0.1636], ["Si", 0.3333, 0.0, 0.1636], ["Si", 0.1667, 0.1667, 0.1636], ["Si", 0.3333, 0.5, 0.1636], ["Si", 0.5, 0.8333, 0.1636], ["Si", 0.5, 0.3333, 0.1636], ["Si", 0.6667, 0.6667, 0.1636], ["Si", 0.8333, 0.0, 0.1636], ["Si", 0.6667, 0.1667, 0.1636], ["Si", 0.8333, 0.5, 0.1636], ["Si", 0.0, 0.8333, 0.1636], ["Si", 0.0, 0.3333, 0.1636], ["C", 1.0, 0.5, 0.1772], ["C", 0.1667, 0.8333, 0.1772], ["C", 0.0, 0.0, 0.1772], ["C", 0.1667, 0.3333, 0.1772], ["C", 0.3333, 0.6667, 0.1772], ["C", 0.3333, 0.1667, 0.1772], ["C", 0.5, 0.5, 0.1772], ["C", 0.6667, 0.8333, 0.1772], ["C", 0.5, 1.0, 0.1772], ["C", 0.6667, 0.3333, 0.1772], ["C", 0.8333, 0.6667, 0.1772], ["C", 0.8333, 0.1667, 0.1772], ["Si", 1.0, 0.5, 0.2182], ["Si", 0.1667, 0.8333, 0.2182], ["Si", 0.0, 0.0, 0.2182], ["Si", 0.1667, 0.3333, 0.2182], ["Si", 0.3333, 0.6667, 0.2182], ["Si", 0.3333, 0.1667, 0.2182], ["Si", 0.5, 0.5, 0.2182], ["Si", 0.6667, 0.8333, 0.2182], ["Si", 0.5, 1.0, 0.2182], ["Si", 0.6667, 0.3333, 0.2182], ["Si", 0.8333, 0.6667, 0.2182], ["Si", 0.8333, 0.1667, 0.2182], ["C", 0.1667, 0.6667, 0.2318], ["C", 0.3333, 0.0, 0.2318], ["C", 0.1667, 0.1667, 0.2318], ["C", 0.3333, 0.5, 0.2318], ["C", 0.5, 0.8333, 0.2318], ["C", 0.5, 0.3333, 0.2318], ["C", 0.6667, 0.6667, 0.2318], ["C", 0.8333, 0.0, 0.2318], ["C", 0.6667, 0.1667, 0.2318], ["C", 0.8333, 0.5, 0.2318], ["C", 0.0, 0.8333, 0.2318], ["C", 0.0, 0.3333, 0.2318], ["H", 0.1667, 0.6667, 0.255], ["H", 0.3333, 0.0, 0.255], ["H", 0.1667, 0.1667, 0.255], ["H", 0.3333, 0.5, 0.255], ["H", 0.5, 0.8333, 0.255], ["H", 0.5, 0.3333, 0.255], ["H", 0.6667, 0.6667, 0.255], ["H", 0.8333, 0.0, 0.255], ["H", 0.6667, 0.1667, 0.255], ["H", 0.8333, 0.5, 0.255], ["H", 0.0, 0.8333, 0.255], ["H", 0.0, 0.3333, 0.255], ["O", 0.8363, 0.1579, 0.6283], ["O", 0.9101, 0.7257, 0.6833], ["O", 0.1189, 0.8417, 0.7384], ["O", 0.357, 0.6967, 0.6289], ["O", 0.0278, 0.2711, 0.905], ["O", 0.2188, 0.1747, 0.8728], ["Si", 0.5021, 0.836, 0.6471], ["Lu", 0.8295, 0.5117, 0.9328], ["O", 0.4528, 0.8989, 0.6775], ["O", 0.3045, 0.3026, 0.7451], ["O", 0.1512, 0.5571, 0.6768], ["O", 0.0016, 0.9756, 0.9657], ["Lu", 0.1405, 0.4882, 0.9315], ["O", 0.2494, 0.4372, 0.7984], ["O", 0.3269, 0.642, 0.963], ["O", 0.0292, 0.5789, 0.724], ["O", 0.3397, 0.6151, 0.9061], ["Lu", 0.9555, 0.1266, 0.9397], ["O", 0.3871, 0.1353, 0.7685], ["Si", 0.7008, 0.1959, 0.8248], ["O", 0.9128, 0.3055, 0.7718], ["O", 0.9709, 0.6924, 0.8257], ["O", 0.4632, 0.2114, 0.897], ["Lu", 0.5244, 0.6608, 0.9387], ["O", 0.8699, 0.9531, 0.901], ["Lu", 0.0073, 0.1297, 0.8695], ["O", 0.4915, 0.9998, 0.9644], ["Si", 0.841, 0.9416, 0.7269], ["O", 0.6486, 0.8341, 0.6294], ["O", 0.1562, 0.8393, 0.9659], ["Lu", 0.9326, 0.5067, 0.7912], ["O", 0.0994, 0.5327, 0.8314], ["O", 0.7469, 0.9727, 0.7029], ["O", 0.7485, 0.7616, 0.7322], ["O", 0.6654, 0.3094, 0.7436], ["O", 0.602, 0.1486, 0.855], ["O", 0.1789, 0.44, 0.7257], ["O", 0.5387, 0.712, 0.8656], ["O", 0.7287, 0.6956, 0.8185], ["Si", 0.3809, 0.2909, 0.8788], ["Si", 0.5957, 0.2789, 0.8713], ["Lu", 0.9406, 0.1379, 0.7908], ["O", 0.3147, 0.7427, 0.7336], ["O", 0.8035, 0.0099, 0.7561], ["Si", 0.1592, 0.7219, 0.7431], ["O", 0.0071, 0.0232, 0.7192], ["Lu", 0.7698, 0.1845, 0.7341], ["O", 0.8225, 0.1648, 0.9644], ["O", 0.3606, 0.0933, 0.6973], ["O", 0.7511, 0.0752, 0.8228], ["O", 0.5049, 0.4984, 0.9647], ["Lu", 0.7053, 0.6744, 0.6606], ["Si", 0.8839, 0.7724, 0.8354], ["O", 0.1652, 0.3429, 0.629], ["Si", 0.4014, 0.5713, 0.8786], ["Lu", 0.3054, 0.2621, 0.7912], ["O", 0.9986, 0.8182, 0.92], ["Lu", 0.8136, 0.2938, 0.655], ["O", 0.6497, 0.4914, 0.6868], ["O", 0.3486, 0.392, 0.6902], ["O", 0.3287, 0.1631, 0.9652], ["O", 0.7369, 0.397, 0.8881], ["O", 0.5316, 0.7434, 0.7919], ["Lu", 0.5285, 0.8078, 0.7143], ["O", 0.5409, 0.0171, 0.7262], ["Lu", 0.0395, 0.6851, 0.6557], ["O", 0.5446, 0.3987, 0.7838], ["Si", 0.8519, 0.7926, 0.9018], ["O", 0.5145, 0.9767, 0.6281], ["Si", 0.0718, 0.4714, 0.7059], ["O", 0.4969, 0.3279, 0.8516], ["O", 0.849, 0.6753, 0.6282], ["O", 0.9762, 0.4909, 0.6295], ["O", 0.2889, 0.4724, 0.8538], ["O", 0.8155, 0.366, 0.8308], ["Lu", 0.4873, 0.1617, 0.9426], ["O", 0.9161, 0.33, 0.6992], ["O", 0.1078, 0.0982, 0.78], ["O", 0.4291, 0.4448, 0.8943], ["O", 0.9882, 0.4993, 0.9634], ["O", 0.6143, 0.19, 0.7959], ["Si", 0.3276, 0.4263, 0.7233], ["O", 0.4521, 0.5813, 0.738], ["Lu", 0.3091, 0.5026, 0.6559], ["Si", 0.5561, 0.2594, 0.7708], ["O", 0.8294, 0.5955, 0.7665], ["O", 0.5119, 0.7133, 0.6718], ["O", 0.0495, 0.2598, 0.8321], ["O", 0.6704, 0.8334, 0.964], ["O", 0.0094, 0.5513, 0.906], ["Lu", 0.9467, 0.5423, 0.8622], ["O", 0.8681, 0.6856, 0.9665], ["O", 0.5038, 0.5051, 0.6317], ["O", 0.6682, 0.3393, 0.9629], ["O", 0.1706, 0.8448, 0.6286], ["O", 0.9127, 0.939, 0.8363], ["Lu", 0.6545, 0.6275, 0.7748], ["O", 0.6635, 0.3333, 0.63], ["O", 0.1353, 0.3139, 0.9629], ["O", 0.6185, 0.1899, 0.6803], ["O", 0.1457, 0.6564, 0.7756], ["Lu", 0.6473, 0.8377, 0.8295], ["Si", 0.1676, 0.4301, 0.829], ["Lu", 0.817, 0.5944, 0.7195], ["O", 0.8717, 0.7288, 0.8707], ["Lu", 0.2061, 0.0645, 0.7352], ["O", 0.3441, 0.1813, 0.6304], ["Si", 0.4856, 0.0494, 0.6958], ["Lu", 0.3318, 0.6271, 0.7723], ["O", 0.7178, 0.6604, 0.9176], ["Si", 0.0124, 0.8345, 0.9546], ["Lu", 0.485, 0.2933, 0.6656]]}, "definitions": "The barrier for holes is the channel's valence edge less the insulator's, and that for electrons is the insulator's conduction edge less the channel's. By our own rule, the glass's valence edge passes over one filled level for every 20 anions, which in oxides usually puts it 0.2 to 0.7 eV under the highest, and with nitrogen can put it further. Its conduction edge passes over up to as many empty levels that are spread over fewer than ten atoms.", "run_times": ["r²SCAN and HSE06 on the channel's crystal (8 atoms): 8 s on 16 vCPUs (Intel Xeon).", "melt, quench and vibrations of the glass with PET-MAD, 6 runs (108 atoms): 1,813 to 1,977 s each on 4 vCPUs (AMD EPYC, Intel Xeon).", "r²SCAN relaxation of the glass in the DFT code, 6 runs (108 atoms): 291 to 791 s each on 16 vCPUs (AMD EPYC).", "levels of the glass in the DFT code, once with HSE06 and twice with dielectric-dependent PBE0, 6 runs (108 atoms): 370 to 721 s each on 16 vCPUs (AMD EPYC, Intel Xeon).", "melt and quench of the insulator on the channel with PET-MAD, 10 runs (280 atoms): 692 to 1,632 s each on 16 vCPUs (AMD EPYC, Intel Xeon).", "r²SCAN relaxation of the stack in the DFT code, 10 runs (376 atoms): 277 to 539 s each on 16 vCPUs (AMD EPYC, Intel Xeon)."]}